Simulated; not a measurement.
{"formula": "Na4CrIr3S8", "space_group": "R-3m", "property": "band gap", "method": {"name": "HSE06, without phonons or spin–orbit coupling, but for the values that name the coupling", "program": "dft", "known_error": "In our tests on 44 magnetic insulators of 3d metals, HSE06 missed the measured gap, mostly an edge of absorption, by 0.7 eV on average, and was usually too wide."}, "notes": ["HSE06 can open a false gap in a magnetic chalcogenide, pnictide or intermetallic compound of V, Cr, Fe, Co or Ni that is really a metal, or make a real gap far too wide: in one of our tests three times the measured one.", "That is with the moments along c, and is only an estimate, since a magnet's band edges may be other states in the two methods.", "The remaining notes are on the crystal's structure and ground state.", "A non-collinear magnetic order, of which none was calculated, may be lower.", "r²SCAN can choose the wrong magnetic order, or give one to a crystal that really has none."], "values": {"band_gap_eV": 2.1, "gap_type": null, "least_direct_gap_eV": null, "band_gap_with_spin_orbit_eV": 2.05}, "structure": {"cell": {"a": 7.235, "c": 18.867}, "sites": [["Na", "3a", 0, 0, 0], ["Na", "9e", 0.5, 0, 0], ["Cr", "3b", 0, 0, 0.5], ["Ir", "9d", 0.5, 0, 0.5], ["S", "6c", 0, 0, 0.2287], ["S", "18h", 0.1647, 0.8353, 0.1018]], "relaxed_in": "r²SCAN", "starting_structure": "a calculated one from the Alexandria database"}, "ground_state": {"method": "r²SCAN", "program": "dft", "energy_above_hull_meV_per_atom": 28, "band_gap_eV": 1.25, "band_gap_with_spin_orbit_eV": 1.19, "magnetic_order": "antiferromagnetic"}, "notes_on_the_results": {"notes": ["Whether the gap is direct is left open, since the calculated cell, of 32 atoms, is nearly 8 copies of a smaller one, whose bands it folds together.", "The gap with spin–orbit coupling is HSE06's, less the 0.05 eV that the coupling takes from the gap in r²SCAN on this structure."]}, "run_times": {"this_property": ["HSE06 single point with band energies (32 atoms, 18 k-points, bands at 6 k-points, spin-polarised): 3.2 min on 32 vCPUs (Intel Xeon)."]}}